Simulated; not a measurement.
{"formula": "Ba2Ca(BO3)2", "space_group": "C2/m", "property": "electric field gradients and quadrupole couplings", "method": {"name": "r²SCAN", "program": "dft", "known_error": "In our tests on 74 crystals, 83 quadrupole couplings of various elements lay typically 10% from the measured ones, and within 25% four times in five, though small ones can be far off."}, "notes": ["The gradients are for atoms at rest. Vzz is the tensor's principal value of largest size. A coupling is the size of eQVzz/h, for the isotope's tabulated quadrupole moment Q (Stone, IAEA, INDC(NDS)-0833, 2021). A site's number counts its element's sites in the structure's order.", "The remaining notes are on the crystal's structure and ground state.", "The gap in r²SCAN is typically 20 to 30% too narrow, by our tests."], "values": {"sites": {"Ba": {"Vzz_1e21_V_per_m2": 13.3, "asymmetry": 0.1, "isotope": "137Ba", "quadrupole_coupling_size_MHz": 76.1, "highest_NQR_line_MHz": 38.1}, "Ca": {"Vzz_1e21_V_per_m2": -1.72, "asymmetry": 0.13, "isotope": "43Ca", "quadrupole_coupling_size_MHz": 1.7, "highest_NQR_line_MHz": 0.363}, "B": {"Vzz_1e21_V_per_m2": 2.66, "asymmetry": 0.04, "Vzz_axis": "at 89° to its shortest bond (to O)", "isotope": "11B", "quadrupole_coupling_size_MHz": 2.61, "highest_NQR_line_MHz": 1.31}, "O1": {"Vzz_1e21_V_per_m2": -5.81, "asymmetry": 0.61, "isotope": "17O", "quadrupole_coupling_size_MHz": 3.6, "highest_NQR_line_MHz": 1.02}, "O2": {"Vzz_1e21_V_per_m2": -5.68, "asymmetry": 0.7, "isotope": "17O", "quadrupole_coupling_size_MHz": 3.51, "highest_NQR_line_MHz": 0.977}}}, "structure": {"cell": {"a": 9.675, "b": 5.446, "c": 6.642, "beta": 119.55}, "sites": [["Ba", "4i", 0.2115, 0, 0.6846], ["Ca", "2a", 0, 0, 0], ["B", "4i", 0.4372, 0, 0.2449], ["O", "4i", 0.2772, 0, 0.1759], ["O", "8j", 0.0176, 0.2805, 0.2733]], "relaxed_in": "r²SCAN", "starting_structure": "a measured one from the Crystallography Open Database"}, "ground_state": {"method": "r²SCAN", "program": "dft", "energy_above_hull_meV_per_atom": 0, "magnetic_order": "none"}, "notes_on_the_results": {"notes": ["By Löwdin's projections, B's p orbital along the axis of Vzz holds 0.56 electrons, and the two across it 0.65 each on average. These counts move charge from anions to cations, so they compare only between sites with like neighbours, and to about 0.03 electron. So small an imbalance says little about the gradient."]}, "run_times": {"this_property": ["r²SCAN single point with electric field gradients (11 atoms, 288 k-points): 9 s on 4 vCPUs (AMD EPYC).", "r²SCAN single point (11 atoms, 288 k-points): 14 s on 4 vCPUs (AMD EPYC).", "Together these used 92 vCPU-seconds."]}}